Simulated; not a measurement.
{"formula": "Fr2Np3O8(TeO3)2", "space_group": "P-1", "property": "electric field gradients and quadrupole couplings", "method": {"name": "r²SCAN+U (U = 1 eV on Np)", "program": "dft", "known_error": "In our tests on 74 crystals, none a known magnet or with a U, 83 quadrupole couplings lay typically 10% from the measured ones, but small ones can be far off, and in four salts with nearly degenerate d orbitals Fe's Mössbauer splittings were mostly 1.6 to 3 times too large."}, "notes": ["The gradients are for atoms at rest. Vzz is the tensor's principal value of largest size. A coupling is the size of eQVzz/h, for the isotope's tabulated quadrupole moment Q (Stone, IAEA, INDC(NDS)-0833, 2021). A site's number counts its element's sites in the structure's order.", "Spin–orbit coupling is left out, which can move the gradients at and beside Np and Te. In our tests it moved some heavy elements' by next to nothing, and Bi's in Bi₂Se₃ by over half.", "We haven't compared a gradient at Fr with measurement, so the known error doesn't cover it.", "The gradients are those of the magnetic state, whose order, uneven filling of the orbitals or slight distortion can give a site a gradient or an asymmetry that the structure's symmetry forbids. Where it makes a site's atoms differ, the largest is given. An NQR line leaves out the hyperfine field of that order, which would split it.", "The remaining notes are on the crystal's structure and ground state.", "Nearly all the compounds of Fr from which the hull is built are copies of like elements' compounds, so a missing competing phase is likelier than usual.", "The ground state's moments on neptunium are the spins alone, without the orbital moments that spin–orbit coupling brings. The real moments on neptunium, and their order, may be quite different, or they may vanish.", "With spin–orbit coupling a gap in r²SCAN+U is usually too narrow, so it needn't be nearer the real one than the gap without.", "r²SCAN+U can choose the wrong magnetic order, or give one to a crystal that really has none."], "caution": "The crystal's structure or ground state is in some doubt; see the notes after the results.", "values": {"sites": {"Fr": {"Vzz_1e21_V_per_m2": -15.2, "asymmetry": 0.66}, "Np1": {"Vzz_1e21_V_per_m2": null}, "Np2": {"Vzz_1e21_V_per_m2": null}, "Te": {"Vzz_1e21_V_per_m2": -46.2, "asymmetry": 0.2}, "O1": {"Vzz_1e21_V_per_m2": 10.2, "asymmetry": 0.26, "Vzz_axis": "towards a neighbouring Te", "isotope": "17O", "quadrupole_coupling_size_MHz": 6.29, "highest_NQR_line_MHz": 1.86}, "O2": {"Vzz_1e21_V_per_m2": 3.13, "asymmetry": 0.6, "Vzz_axis": "towards a neighbouring Np", "isotope": "17O", "quadrupole_coupling_size_MHz": 1.94, "highest_NQR_line_MHz": 0.547}, "O3": {"Vzz_1e21_V_per_m2": 10.4, "asymmetry": 0.27, "Vzz_axis": "towards a neighbouring Te", "isotope": "17O", "quadrupole_coupling_size_MHz": 6.47, "highest_NQR_line_MHz": 1.91}, "O4": {"Vzz_1e21_V_per_m2": -5.16, "asymmetry": 0.09, "Vzz_axis": "at 83° to its shortest bond (to Np)", "isotope": "17O", "quadrupole_coupling_size_MHz": 3.19, "highest_NQR_line_MHz": 0.956}, "O5": {"Vzz_1e21_V_per_m2": 10.8, "asymmetry": 0.31, "Vzz_axis": "towards a neighbouring Te", "isotope": "17O", "quadrupole_coupling_size_MHz": 6.7, "highest_NQR_line_MHz": 1.97}, "O6": {"Vzz_1e21_V_per_m2": 3.22, "asymmetry": 0.13, "Vzz_axis": "towards a neighbouring Np", "isotope": "17O", "quadrupole_coupling_size_MHz": 1.99, "highest_NQR_line_MHz": 0.595}, "O7": {"Vzz_1e21_V_per_m2": 2.84, "asymmetry": 0.13, "Vzz_axis": "towards a neighbouring Np", "isotope": "17O", "quadrupole_coupling_size_MHz": 1.76, "highest_NQR_line_MHz": 0.525}}}, "structure": {"cell": {"a": 6.955, "b": 7.809, "c": 8.748, "alpha": 111.75, "beta": 98.78, "gamma": 99.85}, "sites": [["Fr", "2i", 0.2911, 0.6403, 0.1894], ["Np", "1a", 0, 0, 0], ["Np", "2i", 0.4034, 0.8171, 0.7759], ["Te", "2i", 0.1405, 0.3203, 0.4611], ["O", "2i", 0.0259, 0.757, 0.7556], ["O", "2i", 0.0427, 0.1707, 0.9093], ["O", "2i", 0.2027, 0.581, 0.5089], ["O", "2i", 0.3186, 0.9916, 0.0303], ["O", "2i", 0.3615, 0.2595, 0.3775], ["O", "2i", 0.3748, -0.0067, 0.6969], ["O", "2i", 0.4154, 0.6282, 0.8441]], "relaxed_in": "r²SCAN+U (U = 1 eV on Np)", "starting_structure": "a guess, made by putting other elements into another crystal's structure, with its cell estimated from like compounds, by learned potentials and a fit to DFT's volumes"}, "ground_state": {"method": "r²SCAN+U", "program": "dft", "energy_above_hull_meV_per_atom": 1, "magnetic_order": "antiferromagnetic"}, "notes_on_the_results": {"notes": ["In 10²¹ V/m², Vzz comes out as −99.1 (asymmetry 0.76) at Np1 and +97.1 (asymmetry 0.27) at Np2. That isn't given as a value, since the f shell may be partly filled, and this calculation can't be relied on for which of its orbitals are filled.", "By Löwdin's projections, O1's p orbital along the axis of Vzz holds 1.46 electrons, and the two across it 1.75 each on average; O3's p orbital along the axis of Vzz holds 1.47 electrons, and the two across it 1.76 each on average; O5's p orbital along the axis of Vzz holds 1.45 electrons, and the two across it 1.77 each on average. These counts move charge from anions to cations, so they compare only between sites with like neighbours, and to about 0.03 electron. In our tests such counts followed large changes of a gradient, but not always those of about 10%.", "The remaining notes are on the crystal's structure and ground state.", "The electrons with a U may settle in several states, and this is the lowest that a search found in this cell.", "The ground state's band edges weren't searched for again with spin–orbit coupling, so its gap with that may be too wide."]}, "run_times": {"this_property": ["r²SCAN+U single point with electric field gradients (42 atoms, 48 k-points, spin-polarised): 7.4 min on 16 vCPUs (Intel Xeon).", "r²SCAN+U single point (42 atoms, 48 k-points, spin-polarised): 5.0 min on 16 vCPUs (Intel Xeon).", "Together these used 3.3 vCPU-hours."]}}